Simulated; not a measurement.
{"formula": "Sc6GeSi2S3", "space_group": "C2/m", "property": "optical response and colour of a metal", "method": {"name": "r²SCAN", "program": "dft", "known_error": "In our tests on 21 metals, its reflectance near 633 nm missed the measured one by 4 percentage points in the median, but by 19 to 28 in copper, TiN and AuAl₂, and in an earlier test by 38 in VN."}, "notes": ["The spectrum is that of independent particles, without local fields or spin–orbit coupling. The free electrons' damping isn't calculated, but taken as 0.1 eV. The transitions between bands are smeared by 0.1 eV, and their lifetimes, which would smooth peaks and dips, are left out.", "A reflectance is a flat surface's at normal incidence, and the colour is that of its mirror reflection in daylight. They and ε are means over polarisations. The film is free-standing and has that mean ε, and the sunlight is AM1.5G. The sphere is far smaller than the wavelength, and a value for a range is a mean over photon energy.", "The lowest plasmon is taken as the first energy at which ε₁ rises through zero with an ε₂ under 2, or under 5 if that zero is sharp. The strongest peak of energy loss can lie far higher. Over 8 eV ε₁ often grazes zero, so the plasmon can be many eV wide, and another zero could have counted. Its energy hasn't been tested against measurement."], "structure": {"cell": {"a": 16.641, "b": 3.761, "c": 7.651, "beta": 104.71}, "sites": [["Sc", "4i", 0.1671, 0, 0.5829], ["Sc", "4i", 0.1671, 0, 0.0847], ["Sc", "4i", 0.5005, 0, 0.251], ["Ge", "2a", 0, 0, 0], ["Si", "4i", 0.3333, 0, 0.6664], ["S", "2c", 0, 0, 0.5], ["S", "4i", 0.3334, 0, 0.1666]], "relaxed_in": "r²SCAN", "starting_structure": "a calculated one from the Alexandria database"}, "values": {"unscreened_plasma_energy_of_free_electrons_eV": 2.96, "least_unscreened_plasma_energy_over_polarisations_eV": 2.49, "polarisation_of_plasmon_and_onset": "in the direction in which the crystal conducts best", "lowest_plasmon_eV": 17.7, "interband_onset_eV": null, "reflectance_percent": {"450 nm": 38, "550 nm": 44, "633 nm": 44, "650 nm": 44}, "permittivity_at_633_nm": {"ε1": 3.4, "ε2": 14}, "interband_ε2": {"0.5 eV": 21, "0.75 eV": 16, "1 eV": 17, "1.25 eV": 16, "1.5 eV": 17, "2 eV": 14, "3 eV": 9.2, "5 eV": 7.0}, "colour_CIELAB": {"L*": 72, "a*": -1, "b*": 6, "C*": 6}, "sunlight_absorbed_by_an_opaque_piece_percent": 54, "daylight_through_a_10_nm_film_percent": 34, "width_of_hyperbolic_range_eV": 0.0, "absorption_of_a_small_sphere_in_water_um2_per_um3": {"400 to 700 nm": 19, "700 to 1350 nm": 6.6}, "mean_interband_ε2_from_800_to_2500_nm": 17}, "ground_state": {"method": "r²SCAN", "program": "dft", "energy_above_hull_meV_per_atom": 74, "magnetic_order": "none"}, "notes_on_the_results": {"notes": ["The free electrons' plasma energy is 2.96 eV (3.2 along b, 3.2 at 50° from a and 2.5 at 35° from c). The plasmon is given for light polarised in the direction in which the crystal conducts best. That polarisation's ε₁ first rises through zero at 0.85 eV, but with an ε₂ of 20 that is too damped to count as a plasmon. The lowest zero that is sharp, or has little loss, is the plasmon at 17.70 eV.", "For light polarised in the direction in which the crystal conducts best, the ε₂ of the transitions between bands is already over 1 at 0.3 eV, the lowest energy that is looked at, so no onset is given. A clear window, in which it stays under 1 just above the plasmon, is looked for only where the plasmon lies under 5 eV.", "At 633 nm, depending on the polarisation, the reflectance runs from 42 to 48%, a contrast of 6 points.", "The absorption of a small sphere of it in water has no strong, clear peak between 0.5 and 5 eV, but rises to 51 μm² per μm³ by 5 eV. The sphere's plasmon needs ε₁ near −3.5 and a small ε₂.", "From 6.21 eV to 6.83 eV, ε₁ is negative for one polarisation and positive for another, and that is the widest of several such stretches. But to count as hyperbolic it has to be larger in size than ε₂ in both, and no such range is 0.05 eV wide. Within that stretch it comes nearest at 6.40 eV, where ε is −1.3 + 7.4i along b and 1.1 + 6.4i at 34° from c."]}, "run_times": {"this_property": ["r²SCAN single point with independent-particle optics (12 atoms, 288 k-points, 152 bands, k·p interpolation between the k-points): 42 s on 16 vCPUs (AMD EPYC)."]}}